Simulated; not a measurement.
{"series": "the Si 2p line of Si that is bonded to three O and one Ge at an interface, from that of the Si₀.₇₅Ge₀.₂₅ there, by the stack", "what_changes": "the stack, and the atom's own place and strain", "about": "These values are gathered from the members' own records, and the series may have further members that aren't given here. A pair of members is compared in the methods that have both. The methods disagree on it if two put it in opposite orders, each by more than any stated margin, and it's otherwise too close to tell if one is within that margin. Signs are counted likewise. A percentage is null where the mean size is within the margin. Agreement between methods doesn't show that they're right.", "quantities": [{"quantity": "its shift, in eV", "methods_and_checks": ["XPS binding energies by ΔSCF in VASP 6.6.1, with plane waves to 420 eV and PAW potentials, in the screened hybrid HSE06, the meta-GGA r²SCAN and the GGA PBEsol, each self-consistent. A binding energy is the total energy with one core electron taken from one atom, less the ground state's, with the atoms held. The valence electrons relax about the hole. The hole is spherical and has no spin, and the other core electrons are frozen, so there are no multiplets, spin–orbit splittings, satellites or widths. The structures were relaxed beforehand in our DFT code's HSE06. The runs have the one k-point (¼, ¼, ¼). The electron leaves the cell, and the hole's periodic images are removed by this study's own solution of Komsa and Pasquarello's model, with the layers' calculated optical permittivities. That leaves a lone hole at its nearest interface, with the thick layer on each side going on for ever, and with any layer of under 8.5 Å between them as it is. No layer has free carriers. Each binding energy is calculated as a difference from the same line in a gas, and put on an absolute scale by the measured Si 2p at 107.3 eV in SiH₄ (as given in Ozaki, arXiv:1607.05544, 2016). A shift uses no measured value. The valence edge of Si₀.₇₅Ge₀.₂₅ is its bulk's, at the layer's middle in the clean stack, in each functional's own bands, and a crystal's includes spin–orbit coupling. Its distance from this cell's last filled level is our DFT code's, with r²SCAN's for PBEsol. A measurement from the Fermi level is higher by that level's height over the edge. Against measurements, this study's HSE06 values (r²SCAN's at metals) were off on average by 0.32 eV (28.4%) in 55 shifts of atoms at interfaces or defects (with the right sign in 50 of the 51 of 0.3 eV or more), 0.33 eV (12.1%) in 16 shifts between layers (with the right sign in 16 of the 16 of 0.3 eV or more) and 0.42 eV (42% of a typical shift of 1 eV) in 38 lines counted from another element's or from a metal's Fermi level. Our marks are 25% with nine right signs in ten for each of the first two groups, and 0.5 eV for the third. By those, the first misses. Without GeO₂'s values, whose miss led us to change Ge's PAW file, the first group was 0.29 eV (26.6%) off, and the first misses. 49 more measured values have no calculated one. A measured peak's assignment to a bonding is itself often inferred, and some were measured on another shell, as Ga's and Ge's 3d. Of the shifts in the first two groups, Si's 36 were 0.20 eV (10.8%) off. As a test of the frozen core, HSE06's shifts between gas molecules were set against all-electron ΔSCF in PySCF: Si 2p was, on average over 5 shifts, 0.26 eV (12%) too large. Each value is one atom's, in one small model, and atoms of one bonding differ by a few tenths of an eV in a glass. The core is frozen but for the hole."], "members": [{"member": "Si105 in a stack of SiO₂ on relaxed Si₀.₇₅Ge₀.₂₅(001), 0.8 Å into the amorphous SiO₂ from interface 1", "note": "The alloy's order has two planes of pure Si and two of half Ge in turn, which a trend with depth will follow.", "HSE06": 2.76, "r²SCAN": 2.83, "PBEsol": 2.53}, {"member": "Si125 in a stack of SiO₂ on strained Si₀.₇₅Ge₀.₂₅(001), 1.4 Å into the amorphous SiO₂ from interface 1", "note": "The disorder of so small a cell leaves a built-in field of about 0.5 V/nm in the film, in HSE06, which shifts its levels with depth. The alloy's order has two planes of pure Si and two of half Ge in turn, which a trend with depth will follow. The three planes beside interface 2 have no Ge.", "HSE06": 3.09, "r²SCAN": 3.14, "PBEsol": 2.82}], "agreement": {"margin": 0.1, "all methods": {"on_each_member's_sign": {"agree": 2, "disagree": 0}, "on_each_pair's_order": {"agree": 1, "disagree": 0}}, "r²SCAN against HSE06": {"on_each_member's_sign": {"agree": 2, "disagree": 0}, "on_each_pair's_order": {"agree": 1, "disagree": 0}, "mean_difference": 0.06, "mean_absolute_difference_as_percent_of_the_mean_size": 2.1, "mean_absolute_difference_in_changes_between_members_as_percent_of_their_mean_size": 6.1}, "PBEsol against HSE06": {"on_each_member's_sign": {"agree": 2, "disagree": 0}, "on_each_pair's_order": {"agree": 1, "disagree": 0}, "mean_difference": -0.25, "mean_absolute_difference_as_percent_of_the_mean_size": 8.5, "mean_absolute_difference_in_changes_between_members_as_percent_of_their_mean_size": 12.1}}}]}